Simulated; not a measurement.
{"formula": "Nb4GaAlC2", "space_group": "P-6m2", "property": "relaxed structure and formation energy", "method": {"name": "r²SCAN", "program": "dft", "known_error": "On alloys and other crystals with few anions or none in our tests, it missed measured formation enthalpies by 0.05 eV per atom and volumes by 1.5% on average. Its competing phases and elements may have used any of our builds. Put on one zero, their energies agreed within 0.13 meV per atom in nine of ten, but about one magnetic run in fifty ended in another state."}, "notes": ["A learned potential took the relaxation's first steps, and DFT finished it. No distortion of lower symmetry was looked for, except any that an order of spins or orbitals brings, so the crystal may be unstable against one.", "The hull is built from a list of measured and predicted phases of these elements, in the same method. Most of those were relaxed by a learned potential and then loosely by DFT, which in a few left the potential's cell as it was.", "In our tests the cohesive energies of 22 transition metals missed by 0.4 eV per atom on average, and a compound carries its elements' errors in proportion.", "The states at the Fermi level are averaged over about 0.1 eV.", "A label such as Nb1 counts that element's sites, in the structure's order.", "Our list of phases has no other structure of this formula, so none was compared."], "values": {"formation_energy_eV_per_atom": -0.599, "energy_above_hull_meV_per_atom": 4, "cohesive_energy_eV_per_atom": 6.52, "band_gap_eV": 0.0, "states_at_fermi_level_per_eV_per_atom": 0.42, "unenhanced_sommerfeld_coefficient_mJ_per_K2_per_mol_of_atoms": 0.98, "density_g_per_cm3": 7.05, "volume_Å3_per_atom": 14.5, "magnetic_order": "none", "dimensions_of_bonding": 3, "is_polar": false, "nearest_neighbours_Å": {"Nb–C": 2.18, "Nb–Ga": 2.83, "Nb–Al": 2.87}, "neighbours": {"Nb1": "3 C at 2.18 Å, 3 Al at 2.87 Å and 9 Nb (3 at 3.06 and 6 at 3.12 Å)", "Nb2": "3 C at 2.18 Å, 3 Ga at 2.83 Å and 9 Nb (3 at 3.06 and 6 at 3.12 Å)", "Ga": "6 Nb at 2.83 Å and 6 Ga at 3.12 Å [anticuboctahedron]", "Al": "6 Nb at 2.87 Å and 6 Al at 3.12 Å [anticuboctahedron]", "C": "6 Nb at 2.18 Å [CNb₆ octahedron]"}, "lowest_mixture_of_other_formulas": [{"formula": "Nb3GaC", "space_group": "Cmcm", "share_of_atoms": 0.292, "formation_energy_eV_per_atom": -0.582, "structure_is_from": "OQMD"}, {"formula": "Nb6C5", "space_group": "C2/m", "share_of_atoms": 0.275, "formation_energy_eV_per_atom": -0.699, "structure_is_from": "the Materials Project"}, {"formula": "Nb2GaC", "space_group": "P6_3/mmc", "share_of_atoms": 0.267, "formation_energy_eV_per_atom": -0.604, "structure_is_from": "the Materials Project"}, {"formula": "NbAl3", "space_group": "I4/mmm", "share_of_atoms": 0.167, "formation_energy_eV_per_atom": -0.481, "structure_is_from": "the Materials Project"}], "energy_above_that_mixture_meV_per_atom": 4}, "structure": {"cell": {"a": 3.117, "c": 13.781}, "sites": [["Nb", "2g", 0, 0, 0.3377], ["Nb", "2h", "1/3", "2/3", 0.158], ["Ga", "1a", 0, 0, 0], ["Al", "1d", "1/3", "2/3", 0.5], ["C", "2i", "2/3", "1/3", 0.2478]], "relaxed_in": "r²SCAN", "before_relaxation": {"source": "a calculated one, made by putting other elements into a structure from the Materials Project or the Crystallography Open Database and relaxing it with the learned potential PET-OMat", "space_group": "P-6m2", "cell": {"a": 3.156, "c": 13.726}, "sites": [["Nb", "2g", 0, 0, 0.3375], ["Nb", "2h", "1/3", "2/3", 0.159], ["Ga", "1a", 0, 0, 0], ["Al", "1d", "1/3", "2/3", 0.5], ["C", "2i", "2/3", "1/3", 0.248]]}}, "notes_on_the_results": {"notes": ["Through its 3 C, each Nb shares edges with 3 Nb, and corners with 9 Nb (Nb–C–Nb 91 to 180°). That count leaves out Ga and Al.", "The formation energy is relative to bcc Nb, α-Ga, fcc Al and graphite.", "No lower state came from starting with parallel spins."]}, "run_times": {"relaxation_and_ground_state": ["The learned potential PET-MAD, first guess at the structure, which DFT may not use (8 atoms): 13 s on 4 vCPUs (AMD EPYC).", "r²SCAN single point, 5 runs (8 atoms): from 6 s (363 k-points, light settings) to 14 s (1,024 k-points) on 4 vCPUs (AMD EPYC), summing to 51 s.", "r²SCAN relaxation (8 atoms, 432 k-points, 5 steps): 18 s on 4 vCPUs (AMD EPYC).", "r²SCAN single point with band energies (8 atoms, 507 k-points, bands at 164 k-points): 22 s on 4 vCPUs (AMD EPYC).", "Together these used 6.9 vCPU-minutes."]}}